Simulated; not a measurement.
{"film": "Ni2Al3", "face": "Ni₂Al₃(10-11)", "precursor": "Ni(PF3)4", "co_reactants": ["Al(CH3CH(CH2)CH3)3"], "abbreviations": {"CH3CH(CH2)CH3": "isobutyl, C4H9"}, "about": "A calculated cycle of thermal atomic layer deposition (ALD), in growth on one face of the film itself, so it says nothing of nucleation on another material. Its values are calculated, and use a measurement only where they say so. The precursor and the process may never have been tried, and volatility wasn't calculated. * marks an adsorbed species, (g) a gas and (s) a solid. Formulas show which atoms are joined, and no multiple bonds.", "caveat": "In rev-vdW-DF2's tests of this slab with Cl, CO and an adatom, a finer k-mesh than the energies' moved an energy of adsorption by up to 0.01 eV (0.9%), a wider cell (where the site was the same) by 0.01 eV (0.9%), and more held layers by 0.04 eV (2.9%), where the percentages are of those energies' mean size.", "series": ["Thermal ALD on Ni₂Al₃(10-11) with Al(CH3CH(CH2)CH3)3, in which the metal's precursor changes", "Thermal ALD on Ni₂Al₃(10-11) from Ni(PF3)4, in which the co-reactant changes", "Thermal ALD from Ni(PF3)4 and Al(CH3CH(CH2)CH3)3, in which the film or its face changes"], "conditions": "Ni(PF3)4 at 10 Pa for 2 s, then Al(CH3CH(CH2)CH3)3 at 100 Pa for 10 s, each followed by 5 s in vacuum.", "method": {"slab": "The slab was cut from the crystal at rev-vdW-DF2's lattice (a = 4.023, c = 4.895 Å), and is 8.5 Å thick, with its lowest 56% of atoms held and Al outermost. In rev-vdW-DF2 it had the lowest surface energy of 27 endings of 9 low-index faces that aren't polar, each in its smallest cell, at chemical potentials midway between those of the film's equilibria with its two neighbouring solids.", "dft": "Plane-wave PAW DFT in our DFT code. Each adsorbed fragment and each step was calculated alone on a slab about 11 to 14 Å wide. Learned potentials proposed poses and paths, and rev-vdW-DF2 gave the structures and the adsorbates' harmonic vibrations. r²SCAN+rVV10, optB88-vdW and RPBE are single points on those. optB88-vdW is close kin to rev-vdW-DF2, so their agreement shows little. RPBE has no dispersion, and can leave a molecule unbound on those structures, which acts as a false barrier to its landing, so its kinetics means little for bulky precursors.", "network": "The steps were listed by rule: the loss of each ligand, the scissions of small fragments, chosen transfers of H and of ligands, and the ways to volatile products. A step outside that list may be faster. A metal complex or silane that any of our cycles doses is taken only in the pose in which it lands, even where a step makes it on the face. Some have a form that is lower by 0.2 to about 2 eV, so such a step can be far too slow. A larger ligand breaks down only by the one or two routes that a rough search with the learned potential PET-MAD found easiest, and takes H in one order. That choice matters: for one Ru precursor, adding other cycles' carbon fragments cut the growth 7 to 600 times, and the precursor's own deposition thousands of times. The co-reactant by itself runs on all this cycle's steps, which depend on the precursor's ligands, so its own deposit, and whether growth counts as self-limited, can differ greatly between cycles on one face.", "rates": "Harmonic transition-state theory, on the adsorbates' own modes less a saddle's lowest, with those under 50 cm⁻¹ raised to that, and ideal gases with their full entropy. There's no tunnelling, and equivalent paths count once. Diffusion and a molecule's landing in its adsorbed state are assumed to have no barrier. An atom joins or leaves a solid, with no barrier, as a bare adatom. On a flat face a lone one usually lies well above the solid, so the last ligand may leave more easily at a real step or island. A metal atom can also do so with one of the face's O, as at a kink, and in a further run with one halogen. Either can give etching, which may or may not be real. Where DFT's layers of a compound film's own elements, or of Al or Zn, gather into islands, atoms also pass straight between those and the solids, which can speed etching as well as growth, though a step's values are a lone adatom's. Other atoms first have to leave theirs.", "simulation": "Our own mean-field rate equations, with 15 sites a nm² and nothing fitted to measurements, ran from the clean face for up to 100 cycles. Residues can go on building up for thousands, so even a growth that isn't marked as still changing may later fall, or stop. By-products never return, one with a metal, Si or B but no C or H leaves no faster than its vapour pressure in that functional allows (where it isn't also a reactant, and the calculated solids and 100 Pa of O2 can make it up; RPBE's is often many powers of ten above the others', and can give false etching), and the face keeps its structure. In a cycle, residues stay on top and block the face, and a solid that their chemical potentials favour is only noted. The precursor was also run by itself, on the steps that all its cycles on this face share, and once more with its metal's carbides, nitrides, oxides and phosphides free to grow and one atomic layer of the film within reach. Any carbon of its own can also become graphite, with no barrier, in a third such run, and in no other. In those three its own O, and its N except on a nitride, are crowded as its other fragments are. No other solid has a surface of its own, so the model can miss the growth of an oxide that ends a real window. The cycles ended sooner only where they repeated exactly, or were very slow to integrate. Any others are marked as still changing if their deposit varied by over 5% plus 0.005 atoms a nm² in the last 30, unless they swing. A swing's mean can depend on the time steps. The metal and each calculated compound of the film's two elements can grow, with no barrier to nucleation or to mixing, though a bare metal atom reaches a compound only through its pure solid, and one atomic layer of the earlier film can react in each cycle, or in the whole of a reactant's run by itself. Many windows rest on that depth. Bare foreign adatoms that are under 1e-20 a site name no solid, unless the face also holds islands of them, or bare carbon chains.", "crowding": "A fragment's binding weakens as in DFT's layers of it, or of one with the same two or more atoms other than H, and steeply beyond the densest, which a small cell can make too sharp for a large ligand. Any other, and NH3, is raised by the layer's spreading pressure times its van der Waals footprint, and if it's volatile by at most its binding. Any attraction in DFT's layers is left out, unless single atoms gather into islands. A gas with a calculated vapour pressure counts as volatile above 1e-4 Pa, a sharp switch that can itself start or stop the growth. Only this cycle's own layers lend their curves, so another cycle on this face may crowd the same fragment differently. A molecule that may lie on top of the layer takes almost no room, so one that evaporates slowly can pile up past a layer. A metal complex's saddle is raised as its reactants are, and any other by the mean of its two sides. There are no hydrogen bonds between unlike species, so NH3 and H2O are hindered too much. In 5678 of our rev-vdW-DF2 calculations of a fragment or a saddle in a layer of another, made after this rule was chosen, the mean rise was 0.52 eV, and 0.80 eV by this rule, whose mean error was 0.50 eV (77% of the rises' mean size). 40% of those layers were of O, CO, Cl or F, and 75% on pure metals. A full layer can jam, since a step's products need their whole size in it, which can give a false lack of growth. Growth can be very sensitive to those sizes: making one residue 7% smaller cut one cycle's a hundredfold, and giving fragments that differ only in H their own sizes, in place of one, moved some onsets by over 200 K, in several functionals alike. The model also assumes that H crowds only H, that bare metal atoms crowd only each other, that a co-reactant's own O, N, halogen, Si, B, Al or Zn species crowd only each other (but for O beside a halide or oxide precursor), and that all the rest crowd each other. In DFT's layers those groups do crowd each other. The assumption stands in for a real layer's defects and for reactions on top of it, so the groups' amounts can add up to more than a real face holds. One further run has a single group. Where a layer was calculated in two cells, and its lone fragment binds more strongly in the wider one than in the narrower, that gain is left out, as is any smaller repulsion."}, "checks_against_measurements": ["This model missed our pass mark against published processes (70% of each outcome right, and temperatures within 50 K, better than guessing their median and 75% in order). So did an earlier version, whose cases guided its changes. It ran at its own doses, on flat faces, and is fitted to no case, but wasn't built blind to any. Growth counted, self-limited or not, at any temperature that the paper tried, unless one foreign solid stayed favoured. The figures are rev-vdW-DF2's. Its new cases are too few for a pass. Of 6 processes that grew the metal, it grew it in 3, but all of those are just old cases with one more dose. In 6 that grew an oxide or a nitride, it grew no metal, but nothing else either. For 7 precursors, its temperatures of decomposition were a mean 219 K from the published ones (42% of the absolute temperature; +162 K with its sign), or 120 K (23%; +40 K) if their carbon can become graphite, against 85 K for guessing their median. Many of the published ones are only upper bounds, and one is disputed. On the old cases, which are no test of the changes, it grew the metal in 19 of the 24 that did (RPBE in 4, and rev-vdW-DF2 in 2 if every adsorbate crowds every other), and wrongly in 3 of the 11 that didn't. It was off by 78 K (16%; +58 K) in 18 lowest reported temperatures of growth, against 47 K for guessing, and by 267 K (50%; +255 K) in 8 of decomposition, or 126 K (24%; +37 K) with graphite, against 86 K. Temperatures outside 50 to 650 °C count as those ends, and without graphite 9 of the 15 precursors didn't decompose below 650 °C. Most of the processes that grew the metal burn the ligands of Ru, Rh or Ir, and none confirms the model's growth from a chloride, or of a silicide or an aluminide.", "The model also missed our pass mark on published processes for Co, Cu, Ni, Pt, W and four nitrides, with no silicide or aluminide among them. They were listed beforehand, but the model was then changed after runs on closely related cycles, and a few weren't calculated. In rev-vdW-DF2 it grew the metal in 13 of 15 that did (7 if every adsorbate crowds every other, and 4 in RPBE), though two of those were only a Cu precursor's own decomposition. The count stayed at 13 until more of nitrogen's steps were added, which made it 14, but that came after these results had been seen, so the gain is no test. It grew the metal in just 2 of 12 more that had been set aside as poorer tests. It grew a conducting nitride in 2 of 10 that did, and only from 450 °C. Of 28 that gave an oxide, another nitride or nothing, it wrongly grew the conductor in 11 (4 with that crowding), and nothing in 14. With O₂ or O₃ as the only co-reactant, all 12 processes of Co, Cu, Ni and W really gave oxides, but it gave the metal in 7. It was off by a mean 122 K (23% of the absolute temperature; +89 K with its sign) in 11 lowest reported temperatures of growth, most of all on the nitrides, against 79 K for guessing their median. In 11 temperatures of decomposition, many only bounds and none on Cu or Ni, it was off by 264 K (51%; +264 K), or 135 K (26%; +84 K) with graphite, against 66 K. Those figures count as 650 °C the 2 that didn't grow below that, and the 7 that didn't decompose (1 with graphite).", "Against the tabulated enthalpies of 26 whole reactions of 12 precursors (halides, carbonyls and RuO₄), for each molecule of precursor, the mean absolute error was 1.57 eV (47% of the mean size) in rev-vdW-DF2, 1.59 (47%) in r²SCAN+rVV10, 1.94 (57%) in optB88-vdW and 1.76 (52%) in RPBE. Every one was too far uphill in every method, so the methods' spread doesn't show this error. VASP repeated three of them in all but RPBE, and was a further 0.05 to 0.36 eV uphill (2% to 13% of the error). In rev-vdW-DF2, 93 differences between them of over 0.3 eV (5.1 on average) were 15% off, and 95% had the right sign. So rev-vdW-DF2 missed our pass mark (0.5 eV and 15%). For 3 that burn two precursors' ligands, the mean absolute error was 5.53 eV (8.9% of the mean size) in rev-vdW-DF2, 4.46 (7.1%) in r²SCAN+rVV10, 5.67 (9.1%) in optB88-vdW and 4.88 (7.8%) in RPBE. So rev-vdW-DF2 missed our pass mark (the same).", "Against 15 barriers of small molecules on Ru, Rh, Ir and NiAl, derived from measurements (three are those of functionals that match molecular beams, one of them RPBE), the mean absolute error was 0.41 eV (46% of the mean size) in rev-vdW-DF2, 0.50 (55%) in r²SCAN+rVV10, 0.35 (39%) in optB88-vdW and 0.16 (18%) in RPBE. On average rev-vdW-DF2 put the 7 from the gas 0.56 eV (77%) too low, the 5 splittings on the surface 0.29 eV (31%) too low and the 3 recombinations 0.28 eV (22%) too high. In rev-vdW-DF2, 29 differences between them of over 0.2 eV (0.87 on average) were 58% off, and 86% had the right sign. So rev-vdW-DF2 missed our pass mark (0.2 eV and 25%, with differences under 50% off and 85% right in sign). RPBE met it. Trends between faces are barely tested. No measured case had a halogen, a precursor or a large ligand, or was on Mo or a silicide.", "Against 9 binding energies of H, O and small molecules on Ru, Rh and Ir, derived from measurements, the mean absolute error was 0.33 eV (29% of the mean size) in rev-vdW-DF2, 0.49 (43%) in r²SCAN+rVV10, 0.33 (29%) in optB88-vdW and 0.29 (25%) in RPBE. In rev-vdW-DF2, all of them were too strong. RPBE's error is mostly that of NH₃ and two alkanes, which it binds too weakly or not at all. In rev-vdW-DF2, 7 differences between them of over 0.2 eV (0.61 on average) were 25% off, and 100% had the right sign. So rev-vdW-DF2 missed our pass mark (0.2 eV and 25%, with differences under 50% off and 85% right in sign). Trends between faces are barely tested. No measured case had a halogen, a precursor or a large ligand, or was on Mo or a compound."], "this_network": {"fragments": 58, "steps": {"with a saddle": 66, "with no saddle on their lowest proposed path": 3, "with an estimated top": 1, "dropped, since a fragment of theirs falls apart by itself": 1}, "layers": 13}, "how_steps_are_given": "Each functional's list is the reaction energy and the barrier (electronic, in eV), and log10 of the rate constant per second at 200, 300 and 400 °C. All are for the bare face, and count from reactants that lie apart, so crowding changes them. A rate is the constant times each reactant's coverage, and a landing's is for one site at its dose's pressure. The bonds and the prefactor are rev-vdW-DF2's, and the prefactor goes with the electronic barrier at 300 °C. The lists of fastest steps rank only scissions, chosen transfers and desorption, and not additions or most other reverse steps, which may be faster.", "cycle": {"simulation": "rev-vdW-DF2's at 400 °C", "outcome": "the cycles deposit an excess of the co-reactant's metal, with solid C favoured; the co-reactant by itself, from the clean face, goes on depositing its own metal", "route": "A closed route for one unit of film, which doesn't run at any useful rate. It's pieced together from the commonest steps in any of that simulation's cycles, with a preference for taking up a co-reactant and for ordinary by-products.", "net": {"reaction": "3 Al(CH3CH(CH2)CH3)3(g) + 2 Ni(PF3)4(g) → Ni2Al3(s) + 9/2 CH3CH(CH3)CH3(g) + 9/2 CH3C(CH2)CH3(g) + 8 PF3(g)", "electronic energy, and free energy at 200, 300 and 400 °C with each gas at 1 bar, in eV": {"rev-vdW-DF2": [0.62, -8.94, -10.78, -12.57], "r²SCAN+rVV10": [2.18, -7.39, -9.22, -11.02], "optB88-vdW": [1.08, -8.49, -10.32, -12.12], "RPBE": [-1.83, -11.4, -13.23, -15.03]}, "agreement": "The functionals agree on the sign at 300 °C, where they differ by up to 4.01 eV, or 37% of its mean size.", "by_other_methods": {"about": "Enthalpy at 298 K, partly from measurement. The gases and the solid's free atoms are in each method, in Gaussians, with rev-vdW-DF2's vibrations. The atoms condense by their elements' measured enthalpies of sublimation (CRC Handbook, 2000), and a compound forms from its elements in rev-vdW-DF2. It has no spin–orbit coupling, whose lowering of a heavy atom would put deposition further downhill. No rate or simulation uses it. Against the tabulated enthalpies of 12 reductions of gaseous halides and oxides by H₂, the mean absolute error was 0.46 eV (20% of the mean size) in ωB97M-V, 0.55 (23%) in ωB97M(2) and 0.35 (15%) in CCSD(T). So ωB97M-V missed our pass mark (0.5 eV and 15%). On the 26 reactions by which the slabs' methods were checked, the mean absolute error was 0.72 eV (21% of the mean size) in ωB97M-V, 0.85 (25%) in ωB97M(2) and 0.32 (9.4%) in CCSD(T). On the 3 that burn ligands, the mean absolute error was 1.68 eV (2.7% of the mean size) in ωB97M-V, 1.68 (2.7%) in ωB97M(2) and 0.32 (2.1%) in CCSD(T) (on the 1 that gave a value). No scored case had Rh or Ir. The double hybrid ωB97M(2) can break down on Ni and Co complexes: it gives 4.0 eV for Ni(CO)4 → Ni + 4 CO, over twice CCSD(T)'s 1.9. No scored case had Co.", "enthalpy_at_25_°C_eV": {"CCSD(T)": 0.69, "ωB97M-V": -0.54, "ωB97M(2)": 4.71}}}, "doses": [{"dose": "Ni(PF3)4", "sum": "2 Ni(PF3)4(g) + 3 Al* → Ni2Al3(s) + 8 PF3(g)", "steps": [{"step": "Ni(PF3)4(g) → Ni(PF3)4*", "times": "2", "rev-vdW-DF2": [-0.5, 0.0, 3.6, 3.6, 3.3], "r²SCAN+rVV10": [-0.57, 0.0, 3.6, 3.6, 3.5], "optB88-vdW": [-0.68, 0.0, 3.6, 3.6, 3.5], "RPBE": [0.2, 0.2, -3.0, -2.4, -2.0]}, {"step": "Ni(PF3)4* → Ni(PF3)3* + PF3*", "times": "2", "note": "Its top isn't a converged saddle, but is held where a learned potential's was.", "rev-vdW-DF2": [-2.36, 5.4, 6.7, 7.6], "r²SCAN+rVV10": [-2.32, 0.97, 3.2, 4.9, 6.1], "optB88-vdW": [-2.4, 0.68, 6.4, 7.5, 8.3], "RPBE": [-1.64, 1.47, -2.0, 0.6, 2.4], "log10_prefactor": 13.5}, {"step": "Ni(PF3)3* → Ni(PF3)2* + PF3*", "times": "2", "note": "Its lowest proposed path had no saddle. Any further barrier is the height of a pose on that path over the lowest one.", "rev-vdW-DF2": [-2.0, 0.03, 12.8, 12.9, 13.0], "r²SCAN+rVV10": [-2.06, 0.0, 13.0, 13.1, 13.1], "optB88-vdW": [-2.03, 0.05, 12.5, 12.7, 12.8], "RPBE": [-1.81, 0.2, 11.0, 11.4, 11.7], "log10_prefactor": 13.2}, {"step": "Ni(PF3)2* → Ni(PF3)* + PF3*", "times": "2", "rev-vdW-DF2": [-0.39, 1.09, 1.4, 3.4, 4.8], "r²SCAN+rVV10": [-0.04, 1.28, -0.7, 1.7, 3.4], "optB88-vdW": [-0.48, 1.08, 1.4, 3.4, 4.8], "RPBE": [-0.28, 1.17, 0.5, 2.6, 4.1], "bonds_at_the_saddle": "Ni–P 2.61 Å", "log10_prefactor": 12.9}, {"step": "Ni(PF3)* → Ni* + PF3*", "times": "2", "rev-vdW-DF2": [-0.16, 0.94, 3.2, 4.9, 6.1], "r²SCAN+rVV10": [0.12, 1.12, 1.4, 3.4, 4.8], "optB88-vdW": [-0.28, 0.9, 3.7, 5.3, 6.5], "RPBE": [0.01, 0.95, 3.1, 4.9, 6.1], "bonds_at_the_saddle": "Ni–P 2.98 Å", "log10_prefactor": 13.2}, {"step": "PF3* → PF3(g)", "times": "8", "rev-vdW-DF2": [1.82, 1.82, -2.6, 0.6, 2.9], "r²SCAN+rVV10": [1.93, 1.93, -3.8, -0.3, 2.0], "optB88-vdW": [1.91, 1.91, -3.5, -0.1, 2.2], "RPBE": [1.19, 1.19, 4.1, 6.1, 7.6], "log10_prefactor": 16.6}, {"step": "Ni* → Ni(s)", "times": "2", "reaction_energy_eV": {"rev-vdW-DF2": 0.06, "r²SCAN+rVV10": -0.2, "optB88-vdW": 0.13, "RPBE": 0.2}}, {"step": "2/3 Ni(s) + Al* → 1/3 Ni2Al3(s)", "times": "3", "reaction_energy_eV": {"rev-vdW-DF2": -0.96, "r²SCAN+rVV10": -1.05, "optB88-vdW": -0.91, "RPBE": -0.89}}]}, {"dose": "Al(CH3CH(CH2)CH3)3", "sum": "3 Al(CH3CH(CH2)CH3)3(g) → 3 Al* + 9/2 CH3CH(CH3)CH3(g) + 9/2 CH3C(CH2)CH3(g)", "steps": [{"step": "Al(CH3CH(CH2)CH3)3(g) → Al(CH3CH(CH2)CH3)3*", "times": "3", "rev-vdW-DF2": [-1.48, 0.0, 4.8, 4.7, 4.7], "r²SCAN+rVV10": [-1.59, 0.0, 4.8, 4.7, 4.7], "optB88-vdW": [-1.57, 0.0, 4.8, 4.7, 4.7], "RPBE": [0.3, 0.3, -4.6, -3.9, -3.4]}, {"step": "Al(CH3CH(CH2)CH3)3* → Al(CH3CH(CH2)CH3)2* + CH3CH(CH2)CH3*", "times": "3", "rev-vdW-DF2": [-0.86, 0.03, 12.5, 12.5, 12.5], "r²SCAN+rVV10": [-0.91, 0.06, 12.1, 12.3, 12.3], "optB88-vdW": [-0.84, 0.03, 12.5, 12.5, 12.6], "RPBE": [-1.04, 0.01, 12.7, 12.7, 12.7], "bonds_at_the_saddle": "Al–C 2.47 Å", "log10_prefactor": 12.8}, {"step": "Al(CH3CH(CH2)CH3)2* → Al(CH3CH(CH2)CH3)* + CH3CH(CH2)CH3*", "times": "3", "rev-vdW-DF2": [-0.65, 0.12, 11.0, 11.2, 11.4], "r²SCAN+rVV10": [-0.63, 0.15, 10.7, 11.0, 11.2], "optB88-vdW": [-0.69, 0.11, 11.1, 11.3, 11.5], "RPBE": [-0.82, 0.0, 12.4, 12.4, 12.4], "bonds_at_the_saddle": "Al–C 2.50 Å", "log10_prefactor": 12.3}, {"step": "Al(CH3CH(CH2)CH3)* → Al* + CH3CH(CH2)CH3*", "times": "3", "rev-vdW-DF2": [-0.24, 0.86, 3.9, 5.4, 6.6], "r²SCAN+rVV10": [-0.2, 0.96, 2.8, 4.6, 5.8], "optB88-vdW": [-0.24, 0.92, 3.2, 4.9, 6.1], "RPBE": [-0.1, 1.02, 2.2, 4.1, 5.4], "bonds_at_the_saddle": "Al–C 2.48 Å", "log10_prefactor": 13.0}, {"step": "CH3CH(CH2)CH3* → CH3C(CH2)CH3* + H*", "times": "9/2", "rev-vdW-DF2": [-0.17, 0.89, 4.6, 6.1, 7.2], "r²SCAN+rVV10": [-0.14, 0.95, 4.0, 5.6, 6.7], "optB88-vdW": [-0.22, 0.88, 4.8, 6.2, 7.3], "RPBE": [-0.02, 0.94, 4.1, 5.7, 6.8], "bonds_at_the_saddle": "C–H 2.06 Å", "log10_prefactor": 14.0}, {"step": "CH3CH(CH2)CH3* + H* → CH3CH(CH3)CH3*", "times": "9/2", "rev-vdW-DF2": [0.37, 1.57, -3.6, -0.7, 1.4], "r²SCAN+rVV10": [0.43, 1.69, -4.9, -1.8, 0.4], "optB88-vdW": [0.42, 1.67, -4.6, -1.6, 0.6], "RPBE": [0.18, 1.48, -2.6, 0.1, 2.1], "bonds_at_the_saddle": "C–H 1.53 Å", "log10_prefactor": 13.1}, {"step": "CH3CH(CH3)CH3* → CH3CH(CH3)CH3(g)", "times": "9/2", "rev-vdW-DF2": [0.4, 0.4, 11.4, 11.9, 12.3], "r²SCAN+rVV10": [0.4, 0.4, 11.4, 11.9, 12.3], "optB88-vdW": [0.47, 0.47, 10.5, 11.2, 11.7], "RPBE": [-0.14, 0.0, 13.0, 13.1, 13.1], "log10_prefactor": 15.4}, {"step": "CH3C(CH2)CH3* → CH3C(CH2)CH3(g)", "times": "9/2", "rev-vdW-DF2": [1.48, 1.48, 2.0, 4.7, 6.6], "r²SCAN+rVV10": [1.55, 1.55, 1.3, 4.1, 6.1], "optB88-vdW": [1.56, 1.56, 1.3, 4.1, 6.0], "RPBE": [0.64, 0.64, 11.0, 12.1, 12.9], "log10_prefactor": 17.8}]}]}, "competing_reactions": {"fastest_steps_of_each_reactant_and_ligand": {"Ni(PF3)4*": [{"step": "Ni(PF3)4* → Ni(PF3)4(g)", "rev-vdW-DF2": [0.5, 0.5, 12.2, 12.9, 13.1], "r²SCAN+rVV10": [0.57, 0.57, 11.5, 12.3, 12.9], "optB88-vdW": [0.68, 0.68, 10.3, 11.4, 12.1], "RPBE": [-0.2, 0.0, 13.0, 13.1, 13.1], "log10_prefactor": 17.3}, {"step": "Ni(PF3)4* → Ni(PF3)3* + PF3*", "values": "as above"}], "Al(CH3CH(CH2)CH3)3*": [{"step": "Al(CH3CH(CH2)CH3)3* → Al(CH3CH(CH2)CH3)2* + CH3CH(CH2)CH3*", "values": "as above"}, {"step": "Al(CH3CH(CH2)CH3)3* → Al(CH3CH(CH2)CH3)3(g)", "rev-vdW-DF2": [1.48, 1.48, 3.4, 6.1, 7.9], "r²SCAN+rVV10": [1.59, 1.59, 2.2, 5.1, 7.1], "optB88-vdW": [1.57, 1.57, 2.4, 5.3, 7.2], "RPBE": [-0.3, 0.0, 13.0, 13.1, 13.1], "log10_prefactor": 19.1}], "PF3*": [{"step": "PF3* → PF2* + F*", "note": "Its lowest proposed path had no saddle. Any further barrier is the height of a pose on that path over the lowest one. In DFT further bonds parted beyond its top.", "rev-vdW-DF2": [0.0, 13.0, 13.1, 13.1], "r²SCAN+rVV10": [-0.87, 0.0, 13.0, 13.1, 13.1], "optB88-vdW": [-0.78, 0.0, 13.0, 13.1, 13.1], "RPBE": [-0.94, 0.0, 13.0, 13.1, 13.1], "log10_prefactor": 13.1}, {"step": "PF3* → PF3(g)", "values": "as above"}], "CH3CH(CH2)CH3*": [{"step": "CH3CH(CH2)CH3* → CH3C(CH2)CH3* + H*", "values": "as above"}]}, "the_precursor_alone": {"about": "One dose and purge of the precursor on the clean face at 400 °C, in rev-vdW-DF2's simulation.", "gases_given_off_less_taken_up_per_nm2": {"Ni(PF3)4(g)": -0.068, "AlF(g)": 0.053}, "left_on_each_nm2": {"F*": 0.76, "Al*": 0.39, "P*": 0.27}, "one_of_its_routes": "4 Ni2Al3(s) + Ni(PF3)4(g) → 3 Ni3Al4(s) + 12 F* + 4 P*", "steps": [{"step": "Ni(PF3)4(g) → Ni(PF3)4*", "values": "as above"}, {"step": "Ni(PF3)4* → Ni(PF3)3* + PF3*", "values": "as above"}, {"step": "Ni(PF3)3* → Ni(PF3)2* + PF3*", "values": "as above"}, {"step": "Ni(PF3)2* → Ni(PF3)* + PF3*", "values": "as above"}, {"step": "Ni(PF3)* → Ni* + PF3*", "values": "as above"}, {"step": "PF3* → PF2* + F*", "times": "4", "values": "as above"}, {"step": "PF2* → PF* + F*", "times": "4", "note": "Its lowest proposed path had no saddle. Any further barrier is the height of a pose on that path over the lowest one. In DFT further bonds parted beyond its top.", "rev-vdW-DF2": [-2.06, 0.0, 13.0, 13.1, 13.1], "r²SCAN+rVV10": [-2.21, 0.0, 13.0, 13.1, 13.1], "optB88-vdW": [-2.06, 0.0, 13.0, 13.1, 13.1], "RPBE": [-2.09, 0.0, 13.0, 13.1, 13.1], "log10_prefactor": 13.1}, {"step": "PF* → F* + P*", "times": "4", "rev-vdW-DF2": [-2.32, 0.39, 8.6, 9.3, 9.8], "r²SCAN+rVV10": [-2.53, 0.47, 7.8, 8.7, 9.3], "optB88-vdW": [-2.42, 0.35, 9.0, 9.7, 10.1], "RPBE": [-2.19, 0.46, 7.9, 8.7, 9.3], "bonds_at_the_saddle": "F–P 1.80 Å", "log10_prefactor": 12.8}, {"step": "Ni* → Ni(s)", "values": "as above"}, {"step": "3 Ni2Al3(s) → 2 Ni3Al4(s) + Al*", "times": "3/2", "reaction_energy_eV": {"rev-vdW-DF2": 0.41, "r²SCAN+rVV10": 0.43, "optB88-vdW": 0.48, "RPBE": 0.31}}, {"step": "2/3 Ni(s) + Al* → 1/3 Ni2Al3(s)", "times": "3/2", "values": "as above"}]}, "by_thermodynamics": {"about": "Each reactant's most favourable overall reaction by itself or with the film, whatever its rate, among the calculated solids and this network's gases, by rev-vdW-DF2's free energy at 300 °C.", "Ni(PF3)4": {"reaction": "9 Ni2Al3(s) + Ni(PF3)4(g) → 4 AlF3(s) + 19 NiAl(s) + 4 AlP(s)", "electronic energy, and free energy at 200, 300 and 400 °C with each gas at 1 bar, in eV": {"rev-vdW-DF2": [-21.88, -20.61, -20.35, -20.09], "r²SCAN+rVV10": [-24.06, -22.79, -22.53, -22.26], "optB88-vdW": [-23.24, -21.97, -21.71, -21.44], "RPBE": [-17.87, -16.6, -16.34, -16.07]}, "agreement": "The functionals agree on the sign at 300 °C, where they differ by up to 6.19 eV, or 31% of its mean size."}, "Al(CH3CH(CH2)CH3)3": {"reaction": "Al(CH3CH(CH2)CH3)3(g) → 1/4 Al4C3(s) + 9/2 C(s) + 27/4 CH4(g)", "electronic energy, and free energy at 200, 300 and 400 °C with each gas at 1 bar, in eV": {"rev-vdW-DF2": [-2.94, -6.81, -7.52, -8.21], "r²SCAN+rVV10": [-3.08, -6.95, -7.65, -8.34], "optB88-vdW": [-2.96, -6.83, -7.54, -8.23], "RPBE": [-3.07, -6.94, -7.64, -8.34]}, "agreement": "The functionals agree on the sign at 300 °C, where they differ by up to 0.13 eV, or 2% of its mean size."}}, "decomposition_in_the_gas": {"method": "Single points in Gaussian bases in our DFT code, on PBE0-D3(BJ) structures, for the single steps that a search with the learned potential OrbMol-v2 found likeliest. Saddles have transition-state theory's rates, and bonds that break without one a ceiling, from rejoining at every collision. The rates are for 10 Pa of the vapour in 100 Pa of N2, and are forward ones alone, so less is lost where the products rejoin. Surfaces, chains and routes of several steps aren't counted, and can be far faster. Against 5 measured rates of silanes' and aluminium alkyls' eliminations at high pressure, the rates were off by a mean factor of 18.1 in ωB97M-V, 19.8 in PBE0-D3(BJ) and 86.0 in r²SCAN-D4. As free-energy barriers, in ωB97M-V, 8 differences between them of over 0.2 eV (0.68 on average) were 29% off, and 100% had the right sign. So ωB97M-V missed our pass mark (tenfold, with differences under 50% off and 85% right in sign). No transition metal's rate was checked, nor the slowing at low pressure. These rates aren't in the simulation.", "Ni(PF3)4": {"fastest_at_400_°C": "Ni(PF3)4 → Ni(PF3)3 + PF3", "log10 of a ceiling on the calculated channels' forward rate per second at 200, 300 and 400 °C": {"ωB97M-V": [4.4, 6.3, 6.7], "PBE0-D3(BJ)": [3.4, 6.0, 6.6], "r²SCAN-D4": [0.8, 4.1, 6.1], "ωB97M(2)": [-0.8, 2.8, 5.3], "CCSD(T)": [2.4, 5.4, 6.5]}}, "Al(CH3CH(CH2)CH3)3": {"fastest_at_400_°C": "Al(CH3CH(CH2)CH3)3 → AlH(CH3CH(CH2)CH3)2 + CH3C(CH2)CH3", "doubts": ["Some of these results are doubtful; see the notes after them."], "log10 of the calculated channels' forward rate per second at 200, 300 and 400 °C": {"ωB97M-V": [1.4, 3.6, 5.1], "PBE0-D3(BJ)": [2.2, 4.3, 5.7], "r²SCAN-D4": [3.6, 5.4, 6.4], "ωB97M(2)": [1.1, 3.3, 4.9], "CCSD(T)": [1.1, 3.3, 4.9]}, "notes_on_the_results": {"doubts": ["This molecule is one of the check's. At 140 °C and high pressure, ωB97M-V's rate for single molecules is 280 times too fast."]}}}}, "simulated_growth": {"about": "Simulated every 25 °C. Growth is the metal's atoms a nm² in the last cycle, and counts from 0.15. It's unlimited, as in chemical vapour deposition, if it's over 30 or if a dose of the precursor by itself still deposits over a quarter as much after 200 to 1,900 s of it, on the shared steps, which lack any traps or routes that this cycle's add. That deposit may then still be changing, by tenfold or more. What one reactant deposits otherwise is named at about that share, and etching is a net loss of the metal. Such rates assume an endless supply of gas. Self-limited growth needn't be saturated, since the cycle may clear the residues that stop a reactant by itself. A window is where growth is self-limited, the metal's share of the deposit is within 9 at.% of the film's, the precursor doesn't go on depositing with its residues, and no foreign solid is named. One is named only if it's favoured at the end of every dose (in unlimited growth, of the precursor's), among the elements and the incomplete set of compounds, nearly all binary, that were calculated. The face also has to hold over one atom a nm² of each of its foreign elements, even if only in whole ligands, so a solid may be favoured within a window too. Of several, the one that gains most for each of its atoms is named, though another may be more stable. All four functionals put every checked deposition from a halide, a carbonyl or RuO4 too far uphill, by about half of its enthalpy's mean size, so a lack of growth, or etching, may be false even where they agree.", "rev-vdW-DF2": {"outcomes": {"50 to 225 °C": "the cycles deposit an excess of the co-reactant's metal; the co-reactant by itself, from the clean face, goes on depositing its own metal", "250 to 275 °C": "the cycles deposit an excess of the co-reactant's metal, with solid Al4C3 favoured; the co-reactant by itself, from the clean face, goes on depositing its own metal", "300 to 650 °C": "the cycles deposit an excess of the co-reactant's metal, with solid C favoured; the co-reactant by itself, from the clean face, goes on depositing its own metal"}, "°C": [100, 150, 200, 250, 300, 350, 400], "Ni in a cycle": [0, 0, 0, 0, 0, 0, 0], "Al in a cycle": [83, 1900, 29000, 130000, 50000, 160000, 440000], "Ni from the precursor alone": [0, 0, 0, 0, 0, 0, 0], "atoms from Al(CH3CH(CH2)CH3)3 alone, in one dose after a long exposure of the clean face": [84, 1900, 28000, 57000, 55000, 170000, 460000], "still_changing_in_the_last_cycle": "75 and 150 to 275 °C"}, "r²SCAN+rVV10": {"outcomes": {"50 °C": "no growth of Ni2Al3; the co-reactant by itself, from the clean face, goes on depositing its own metal", "75 to 275 °C": "the cycles deposit an excess of the co-reactant's metal; the co-reactant by itself, from the clean face, goes on depositing its own metal", "300 °C": "the cycles deposit an excess of the co-reactant's metal, with solid Al4C3 favoured; the co-reactant by itself, from the clean face, goes on depositing its own metal", "325 °C": "the cycles deposit an excess of the co-reactant's metal, with solid C favoured; the co-reactant by itself, from the clean face, goes on depositing its own metal", "350 to 650 °C": "the cycles deposit an excess of the co-reactant's metal, with solid Al4C3 favoured; the co-reactant by itself, from the clean face, goes on depositing its own metal"}, "°C": [100, 150, 200, 250, 300, 350, 400], "Ni in a cycle": [0, 0, 0, 0, 0, 0, 0], "Al in a cycle": [18, 350, 5800, 55000, 130000, 87000, 290000], "Ni from the precursor alone": [0, 0, 0, 0, 0, 0, 0], "atoms from Al(CH3CH(CH2)CH3)3 alone, in one dose after a long exposure of the clean face": [21, 340, 5700, 55000, 66000, 97000, 320000], "still_changing_in_the_last_cycle": "100 to 150 and 275 to 350 °C", "at_50_°C_where_the_cycles_give_no_growth": {"left_on_each_nm2": {"Al*": 5.9, "CH3CH(CH2)CH3*": 3.9, "H*": 3.7, "Al(CH3CH(CH2)CH3)*": 3.0}}}, "optB88-vdW": {"outcomes": {"50 °C": "the cycles deposit an excess of the co-reactant's metal, with solid AlF3 favoured; the co-reactant by itself, from the clean face, goes on depositing its own metal", "75 to 175 °C": "the cycles deposit an excess of the co-reactant's metal; the co-reactant by itself, from the clean face, goes on depositing its own metal", "200 to 300 °C": "the cycles deposit an excess of the co-reactant's metal, with solid Al4C3 favoured; the co-reactant by itself, from the clean face, goes on depositing its own metal", "325 to 575 °C": "the cycles deposit an excess of the co-reactant's metal, with solid C favoured; the co-reactant by itself, from the clean face, goes on depositing its own metal", "600 to 650 °C": "the cycles deposit an excess of the co-reactant's metal, with solid AlP favoured; the co-reactant by itself, from the clean face, goes on depositing its own metal"}, "°C": [100, 150, 200, 250, 300, 350, 400], "Ni in a cycle": [0, 0, 0, 0, 0, 0, 0], "Al in a cycle": [38, 820, 9300, 26000, 27000, 57000, 180000], "Ni from the precursor alone": [0, 0, 0, 0, 0, 0, -0.016], "atoms from Al(CH3CH(CH2)CH3)3 alone, in one dose after a long exposure of the clean face": [52, 1000, 13000, 3600, 24000, 69000, 210000], "still_changing_in_the_last_cycle": "75 to 300 and 550 to 650 °C"}, "RPBE": {"outcomes": {"50 to 650 °C": "no growth of Ni2Al3"}, "°C": [100, 150, 200, 250, 300, 350, 400], "Ni in a cycle": [0, 0, 0, 0, 0, 0, 0], "Al in a cycle": [0, 0, 0, 0, 0, 0, 0], "Ni from the precursor alone": [0, 0, 0, 0, 0, 0, 0], "still_changing_in_the_last_cycle": "425 to 475 and 525 to 625 °C", "at_400_°C_where_the_cycles_give_no_growth": {"left_on_each_nm2": {"Al*": 2.2}, "most_limiting_step": "None was confirmed. Making Al(CH3CH(CH2)CH3)3* → Al(CH3CH(CH2)CH3)2* + CH3CH(CH2)CH3* ten times faster both ways raises the growth a few cycles later from 2.1e-06 to 2.8e-05, the most of 8 tried that pile up no residue, but that gain fades. Over the last 20 of 200 more cycles the mean growth is 1.1e-09 with that haste, and 1.6e-09 without. No other step was followed so long."}}, "rev-vdW-DF2, if every adsorbate crowds every other": {"50 °C": "no growth of Ni2Al3", "75 to 250 °C": "the cycles deposit an excess of the co-reactant's metal; the co-reactant by itself, from the clean face, goes on depositing its own metal", "275 to 300 °C": "the cycles deposit an excess of the co-reactant's metal, with solid Al4C3 favoured; the co-reactant by itself, from the clean face, goes on depositing its own metal", "325 °C": "the cycles deposit an excess of the co-reactant's metal, with solid Al4C3 favoured", "350 °C": "the cycles deposit an excess of the co-reactant's metal, with solid C favoured", "375 to 575 °C": "the cycles deposit an excess of the co-reactant's metal, with solid Al4C3 favoured; the co-reactant by itself, from the clean face, goes on depositing its own metal", "600 to 650 °C": "the cycles deposit an excess of the co-reactant's metal; the co-reactant by itself, from the clean face, goes on depositing its own metal"}}, "one_simulated_cycle": {"about": "Cycle 100 of rev-vdW-DF2's simulation at 400 °C, on each nm². Only the largest amounts are given.", "doses": [{"dose": "Ni(PF3)4", "gases_given_off_less_taken_up": {"H2(g)": 0.05}, "left_after_its_purge": {"Al*": 12, "CH*": 3.6, "C*": 0.3, "P*": 0.28}, "change_in_solids": {"Al(s)": 0.044}}, {"dose": "Al(CH3CH(CH2)CH3)3", "gases_given_off_less_taken_up": {"CH3C(CH2)CH3(g)": 1300000, "H2(g)": 670000, "Al(CH3CH(CH2)CH3)3(g)": -440000, "CH3CH(CH3)CH3(g)": 17, "CH4(g)": 0.015, "CH3CCH(g)": 0.013, "CH3(g)": 0.0067}, "left_after_its_purge": {"Al*": 12, "CH*": 3.7, "P*": 0.28, "C*": 0.2}, "change_in_solids": {"Al(s)": 440000}}]}, "simulated_window_up_to_400_°C": {"rev-vdW-DF2": "none", "r²SCAN+rVV10": "none", "optB88-vdW": "none", "RPBE": "none", "agreement": "No functional has one.", "rev-vdW-DF2, if every adsorbate crowds every other": "none"}}